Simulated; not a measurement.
{"formula": "BaCaTe4", "space_group": "P4/nbm", "property": "effective masses", "method": {"name": "r²SCAN+rVV10 without spin–orbit coupling or phonons, as the bare bands' conductivity masses, averaged over each edge's carriers at 300 K", "program": "The DFT code and BoltzTraP2 26.3.1", "known_error": "In our tests against HSE06 with spin–orbit coupling, r²SCAN's mean masses were 8% off for the electrons of 12 semiconductors and 13% off for the holes of nine, which were mostly too light."}, "notes": ["A carrier's mass is the harmonic mean over directions.", "The distance to the next band is the least at one k-point, among the states within 0.1 eV of the edge.", "Spin–orbit coupling on its heavy atoms can change the masses markedly.", "Coordinates of k are in the reciprocal axes of the conventional cell."], "caution": "The crystal's structure or ground state is in some doubt; see the notes after the results.", "values": {"electron_mass_mₑ": 0.49, "electron_masses_by_direction_mₑ": {"in the ab plane": 0.35, "along c": 2.6}, "electron_density_of_states_mass_mₑ": 2.2, "effective_density_of_conduction_states_at_300_K_per_cm3": 8.4e+19, "conduction_bottom_at": "near k = (0.29, 0.25, 0.04)", "distance_to_the_next_conduction_band_eV": 0.11, "hole_mass_mₑ": 0.38, "hole_masses_by_direction_mₑ": {"in the ab plane": 0.27, "along c": 1.8}, "hole_density_of_states_mass_mₑ": 0.49, "effective_density_of_valence_states_at_300_K_per_cm3": 8.5e+18, "valence_top_at": "Γ", "distance_to_the_next_valence_band_eV": 0.36}, "structure": {"origin_choice": 2, "cell": {"a": 7.005, "c": 8.461}, "sites": [["Ba", "2a", 0.25, 0.25, 0], ["Ca", "2b", 0.25, 0.25, 0.5], ["Te", "8m", 0.1091, 0.8909, 0.2734]], "relaxed_in": "r²SCAN+rVV10", "starting_structure": "a calculated one from the Alexandria database"}, "ground_state": {"method": "r²SCAN+rVV10", "program": "dft", "energy_above_hull_meV_per_atom": 34, "magnetic_order": "none"}, "notes_on_the_results": {"notes": ["The remaining notes are on the crystal's structure and ground state.", "In r²SCAN+rVV10, a gap as narrow as this crystal's is often half the real one, or less."]}, "run_times": {"this_property": ["r²SCAN+rVV10 single point with band energies, 6 runs (12 atoms, 64 k-points): from 13 s (bands at 24 k-points) to 30 s (bands at 320 k-points) on 16 vCPUs (AMD EPYC), summing to 2.5 min.", "r²SCAN+rVV10 single point with band energies (12 atoms, 64 k-points, bands at 1 k-point): 11 s on 4 vCPUs (AMD EPYC).", "BoltzTraP2, band interpolation and Boltzmann transport (12 atoms, 6 bands, 625 irreducible k-points): 12 s on 4 vCPUs (Intel Xeon).", "Together these used 41 vCPU-minutes."]}}